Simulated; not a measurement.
{"formula": "BaCo(AsO4)2", "space_group": "R-3", "property": "magnetic ground state among collinear orders", "method": {"name": "r²SCAN+U (U = 2.3 eV on Co)", "program": "dft", "known_error": "On oxides and halides with a U in our tests, it told rightly whether a magnet has a net moment or is an antiferromagnet in 158 of 184, missed measured ordered moments by 0.3 μB on average, and gave an order to 10 of 11 that really have none. Its competing phases and elements may have used any of our builds. Put on one zero, their energies agreed within 0.13 meV per atom in nine of ten, but about one magnetic run in fifty ended in another state."}, "notes": ["The moments are spins alone, and a site's is that within a sphere whose radius is about 0.4 of its atom's shortest bond.", "In our tests on oxides, the gap in r²SCAN with a U missed measured ones by 0.5 eV on average, and was about as often too wide as too narrow.", "The nearest spins form triangles, whose three spins can't all be opposed. So a non-collinear order, which this search leaves out, may be lower."], "caution": "Some of these results are doubtful; see the notes after them.", "values": {"magnetic_order": "antiferromagnetic", "kind_of_order_is_decided_in_this_method": true, "net_moment_μB_per_formula_unit": 0.0, "site_moments_μB": {"Co": [0.96, -0.96]}, "list_of_orders": [{"order": "the ground state's order (spins opposed in 2/3 of the Co–Co pairs at 4.84 Å and 1/3 at 8.21 Å)", "energy_meV_per_magnetic_atom": -2.2}, {"order": "spins opposed in 2/3 of the Co–Co pairs at 4.84 Å and 2/3 at 8.21 Å", "energy_meV_per_magnetic_atom": -2.2}, {"order": "spins opposed in none of the Co–Co pairs at 4.84 Å and all at 8.21 Å", "energy_meV_per_magnetic_atom": 0.0}, {"order": "parallel spins", "energy_meV_per_magnetic_atom": 0}]}, "structure": {"cell": {"a": 4.839, "c": 23.159}, "sites": [["Ba", "3a", 0, 0, 0], ["Co", "3b", 0, 0, 0.5], ["As", "6c", 0, 0, 0.2324], ["O", "6c", 0, 0, 0.3046], ["O", "18f", 0.0044, 0.3143, 0.4529]], "relaxed_in": "r²SCAN+U (U = 2.3 eV on Co)", "starting_structure": "a calculated one from the Alexandria database"}, "ground_state": {"method": "r²SCAN+U", "program": "dft", "energy_above_hull_meV_per_atom": 89}, "notes_on_the_results": {"notes": ["By their coarse meshes of k-points, the list's energies can be several meV off.", "Spins are opposed in 2/3 of the Co–Co pairs at 4.84 Å. The spins form alternating (101) layers, 4.1 Å apart.", "This is the lowest state found from nine collinear starts. The list's distances and energies, per Co, are from rougher runs with fewer k-points, on the structure relaxed from parallel spins. With the full k-points, and relaxed only where that promised a gain, this state lies 2.2 meV per Co below parallel spins. Relaxing this order promised next to no gain, so its structure is the one to which the parallel start relaxed. The list leaves out the state without moments, which lies at +482.", "The electrons with a U may settle in several states, and this is the lowest that a search found in this cell. With parallel spins, the high-spin state, with moments of up to 3.2 μB, lies 63 meV per atom higher."]}}